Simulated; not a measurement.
{"formula": "Y2ZrIn", "space_group": "P4/mmm", "property": "electric field gradients and quadrupole couplings", "method": {"name": "r²SCAN", "program": "dft", "known_error": "In our tests on 74 crystals, none a known magnet or with a U, 83 quadrupole couplings lay typically 10% from the measured ones, but small ones can be far off, and in four salts with nearly degenerate d orbitals Fe's Mössbauer splittings were mostly 1.6 to 3 times too large."}, "notes": ["The gradients are for atoms at rest. Vzz is the tensor's principal value of largest size. A coupling is the size of eQVzz/h, for the isotope's tabulated quadrupole moment Q (Stone, IAEA, INDC(NDS)-0833, 2021).", "Spin–orbit coupling is left out, which can move the gradients at and beside In. In our tests it moved some heavy elements' by next to nothing, and Bi's in Bi₂Se₃ by over half.", "The gradients are those of the magnetic state, whose order, uneven filling of the orbitals or slight distortion can give a site a gradient or an asymmetry that the structure's symmetry forbids. Where it makes a site's atoms differ, the largest is given. An NQR line leaves out the hyperfine field of that order, which would split it."], "caution": "Some of these results are doubtful; see the notes after them.", "structure": {"cell": {"a": 3.592, "c": 8.547}, "sites": [["Y", "2g", 0, 0, 0.26], ["Zr", "1c", 0.5, 0.5, 0], ["In", "1d", 0.5, 0.5, 0.5]], "relaxed_in": "r²SCAN", "starting_structure": "a calculated one from the Alexandria database"}, "values": {"sites": {"Y": {"Vzz_1e21_V_per_m2": -2.19, "asymmetry": 0.0}, "Zr": {"Vzz_1e21_V_per_m2": 4.63, "asymmetry": 0.0, "isotope": "91Zr", "quadrupole_coupling_size_MHz": 19.7, "highest_NQR_line_MHz": 5.91}, "In": {"Vzz_1e21_V_per_m2": -5.09, "asymmetry": 0.0, "Vzz_axis": "along c", "isotope": "115In", "quadrupole_coupling_size_MHz": 95.0, "highest_NQR_line_MHz": 15.8}}}, "ground_state": {"method": "r²SCAN", "program": "dft", "energy_above_hull_meV_per_atom": 128, "magnetic_order": "antiferromagnetic"}, "notes_on_the_results": {"notes": ["By Löwdin's projections, In's p orbital along the axis of Vzz holds 0.92 electrons, and the two across it 0.76 each on average. These counts move charge from anions to cations, so they compare only between sites with like neighbours, and to about 0.03 electron. In our tests an imbalance of under 0.2 electron followed the gradient poorly.", "At Y and Zr, a coarser mesh of k-points may change the gradient by up to a quarter, or by 0.04 × 10²¹ V/m² where it is small.", "The remaining notes are on the crystal's structure and ground state.", "Only some starts reach its moments, and DFT often gives such a metal moments that the real one lacks, so this one's may not be real."]}, "run_times": {"this_property": ["r²SCAN single point with electric field gradients, 2 runs (8 atoms, spin-polarised): 30 s (810 k-points) and 51 s (1,792 k-points) on 16 vCPUs (Intel Xeon).", "r²SCAN single point (8 atoms, 392 k-points, spin-polarised): 23 s on 4 vCPUs (AMD EPYC).", "Together these used 23 vCPU-minutes."]}}